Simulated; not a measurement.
{"formula": "Ba2YWO6", "space_group": "C2/m", "property": "a calculation that gave no result", "of": {"calculation": "a slab", "settings": {"faces": 3, "most_electrons": 3000, "hybrid_electrons": 1650, "states": true, "thickness": 12, "hybrid": true}, "face": "(1 1 0)", "cut": "1 of 2"}, "method": {"name": "a slab, for the crystal as relaxed in r²SCAN+U (U = 3 eV on W)", "program": "dft"}, "notes": ["The remaining notes are on the crystal's structure and ground state.", "The gap in r²SCAN+U may be too narrow, but a U on Mo or W can also open a gap in a crystal that is really a metal.", "The magnetic orders were compared without spin–orbit coupling, which is strong on W, and can change which is lowest.", "r²SCAN+U can choose the wrong magnetic order, or give one to a crystal that really has none.", "A U can give moments to a compound with one d electron that really has none, as it does the metal SrVO₃, and VO₂, whose ions really pair."], "caution": "Some of these results are doubtful; see the notes after them.", "structure": {"cell": {"a": 8.467, "b": 8.5, "c": 5.923, "beta": 135.49}, "sites": [["Ba", "4g", 0, 0.2512, 0], ["Y", "2c", 0, 0, 0.5], ["W", "2d", 0, 0.5, 0.5], ["O", "4h", 0, 0.2623, 0.5], ["O", "4i", 0.2496, 0, 0.04], ["O", "4i", 0.2832, 0, 0.5416]], "relaxed_in": "r²SCAN+U (U = 3 eV on W)", "starting_structure": "a calculated one from the Alexandria database"}, "ground_state": {"method": "r²SCAN+U", "program": "dft", "energy_above_hull_meV_per_atom": 0, "magnetic_order": "antiferromagnetic"}, "notes_on_the_results": {"notes": ["Those differ slightly, which adds to the error of any difference between the runs, and can by itself fail a check.", "The slab of (1 1 0) gave no values. A run needed more time or memory than it was given.", "The remaining notes are on the crystal's structure and ground state.", "The lowest calculated mixture of competing phases rests on the fitted energy of W, with which that metal's compounds are usually off by 0.1 eV for each of its atoms, and seldom by over 0.3. Alloys and other metal-rich compounds of W are left out in r²SCAN+U, and one of them might lower the mixture."]}, "run_times": {"this_calculation": ["The learned potential PET-OMat, first guess at the structure, which DFT may not use (20 atoms): 10 s on 4 vCPUs (AMD EPYC).", "The learned potential PET-OMat, screening and relaxations of candidate slabs, 4 runs: from 83 s (at most 96 atoms, 1 face) to 10 min (at most 200 atoms, 3 faces) on 16 vCPUs (AMD EPYC), summing to 18 min.", "r²SCAN+U single point, 14 runs (spin-polarised): from 7 s (20 atoms, 40 k-points) to 5.4 min (60 atoms, 15 k-points, cell with vacuum) on 16 vCPUs, summing to 27 min.", "r²SCAN+U single point (100 atoms, 60 k-points, spin-polarised, cell with vacuum): 48 min on 32 vCPUs (Intel Xeon).", "r²SCAN+U relaxation in a fixed cell, 10 runs (spin-polarised): from 38 s (20 atoms, 48 k-points, 5 steps) to 29 min (100 atoms, 12 k-points, cell with vacuum, 9 steps) on 16 vCPUs, summing to 53 min.", "r²SCAN+U single point with band energies, 3 runs (spin-polarised): from 13 s (20 atoms, 24 k-points, bands at 1 k-point) to 14 min (100 atoms, 15 k-points, bands at 22 k-points, cell with vacuum) on 16 vCPUs (Intel Xeon), summing to 21 min.", "HSE06 single point with band energies, 2 runs (20 atoms, 24 k-points, bands at 3 k-points, spin-polarised): 72 to 93 s each on 16 vCPUs (Intel Xeon).", "PBEsol+U single point, 2 runs (20 atoms, 8 k-points, spin-polarised): 11 to 12 s each on 4 vCPUs (AMD EPYC).", "PBEsol+U search for the lowest filling of the orbitals (20 atoms, 8 k-points, spin-polarised, light settings): 83 s on 4 vCPUs (AMD EPYC).", "HSE06 single point (40 atoms, 9 k-points, spin-polarised, cell with vacuum): 2.0 h on 16 vCPUs (Intel Xeon).", "r²SCAN+U single point, with its SCF unconverged, 2 runs (100 atoms, 8 k-points, spin-polarised, cell with vacuum): 68 to 77 min each on 16 vCPUs (Intel Xeon).", "r²SCAN+U single point, out of memory (100 atoms, 8 k-points, spin-polarised, cell with vacuum): 10 s on 32 vCPUs (Intel Xeon).", "r²SCAN+U single point (100 atoms, 8 k-points, spin-polarised, cell with vacuum): 57 min on 16 vCPUs (Intel Xeon).", "Together these used 144 vCPU-hours."]}}